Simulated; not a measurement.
{"formula": "Rb3Sr2RuO6", "space_group": "C2/m", "property": "magnetic ground state among collinear orders", "method": {"name": "r²SCAN", "program": "dft", "known_error": "On insulators without a U in our tests, it told rightly whether a magnet has a net moment or is an antiferromagnet in 124 of 135, missed measured ordered moments by 0.4 μB on average, and gave an order to 9 of 22 that really have none. Its competing phases and elements may have used any of our builds. Put on one zero, their energies agreed within 0.13 meV per atom in nine of ten, but about one magnetic run in fifty ended in another state."}, "notes": ["The moments are spins alone, and a site's is that within a sphere whose radius is about 0.4 of its atom's shortest bond. That holds only a third to three quarters of a 4d or 5d ion's spin.", "A label such as O1 counts that element's sites, in the structure's order."], "caution": "Some of these results are doubtful; see the notes after them.", "values": {"magnetic_order": "antiferromagnetic", "kind_of_order_is_decided_in_this_method": true, "net_moment_μB_per_formula_unit": 0.0, "site_moments_μB": {"Ru": [1.67, -1.67], "O1": [0.11, -0.11], "O2": [0.12, -0.12]}, "list_of_orders": [{"order": "the ground state's order (spins opposed in 2/3 of the Ru–Ru pairs at 6.10 Å and all at 6.68 Å)", "energy_meV_per_magnetic_atom": -7.4}, {"order": "spins opposed in 2/3 of the Ru–Ru pairs at 6.10 Å and none at 6.68 Å", "energy_meV_per_magnetic_atom": -6.1}, {"order": "spins opposed in none of the Ru–Ru pairs at 6.10 Å and all at 6.68 Å", "energy_meV_per_magnetic_atom": -2.7}, {"order": "parallel spins", "energy_meV_per_magnetic_atom": 0}]}, "structure": {"cell": {"a": 6.098, "b": 10.554, "c": 6.684, "beta": 107.63}, "sites": [["Rb", "2a", 0, 0, 0], ["Rb", "4g", 0, 0.3339, 0], ["Sr", "4h", 0, 0.1667, 0.5], ["Ru", "2d", 0, 0.5, 0.5], ["O", "4i", 0.2864, 0, 0.6795], ["O", "8j", 0.196, 0.3634, 0.6775]], "relaxed_in": "r²SCAN", "starting_structure": "a calculated one from the Alexandria database"}, "ground_state": {"method": "r²SCAN", "program": "dft", "energy_above_hull_meV_per_atom": 11}, "notes_on_the_results": {"notes": ["By their coarse meshes of k-points, the list's energies can be several meV off.", "Spins are opposed in 2/3 of the Ru–Ru pairs at 6.10 Å and in all at 6.68 Å. With its spins parallel, the net moment is 3.00 μB per formula unit, which counts the spin outside the spheres too.", "This is the lowest state found from seven collinear starts. The list's distances and energies, per Ru, are from rougher runs with fewer k-points, on the structure relaxed from parallel spins. With the full k-points, and relaxed only where that promised a gain, this state lies 7.5 meV per Ru below parallel spins. Relaxing this order promised next to no gain, so its structure is the one to which the parallel start relaxed. The list leaves out the state without moments, which lies at +1269.", "Without a U, the gap in r²SCAN of a compound with moments on an open d shell can be several times too narrow.", "The ground state leaves out spin–orbit coupling, which is strong on Ru, and can change or remove the moments, and with them the order and any gap."]}}